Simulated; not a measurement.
{"step": "CH4* → CH3* + H*", "covered_by": "CH3*, 6 in the cell, or 5.6 a nm²", "face": "RuAl(100)", "about": "Part of a network of reactions for the thermal atomic layer deposition of RuAl on itself. The slab was cut from the crystal at rev-vdW-DF2's lattice (a = 2.993 Å), and is 8.8 Å thick, with its lowest 57% of atoms held and Al outermost. In rev-vdW-DF2 it had the lowest surface energy of 8 endings of 5 low-index faces that aren't polar, each in its smallest cell, at chemical potentials midway between those of the film's equilibria with its two neighbouring solids. In rev-vdW-DF2's tests of this slab with Cl, CO and an adatom, a finer k-mesh than the energies' moved an energy of adsorption by up to 0.02 eV (0.9%), a wider cell (where the site was the same) by 0.02 eV (0.9%), and more held layers by 0.02 eV (1.2%), where the percentages are of those energies' mean size.", "method": "Plane-wave PAW DFT in our DFT code. rev-vdW-DF2 made the structures and vibrations, from starts that learned potentials proposed, and r²SCAN+rVV10, optB88-vdW and RPBE are single points on those structures. optB88-vdW is close kin to rev-vdW-DF2, so their agreement shows little. RPBE has no dispersion, so it binds large fragments too weakly, to the slab and to each other. A star marks what is adsorbed. Energies are electronic, with no zero-point energy unless they say so. PET-MAD ran with D3 dispersion. The slab is Al48Ru36, with its lowest 48 atoms held, in a cell of 1.07 nm² by 25 Å, with a dipole correction. Its k-mesh is 2×2 shifted for structures and 3×3 for energies, which are extrapolated from a Gaussian smearing of 0.2 eV. Each energy had a search for lower electronic states. rev-vdW-DF2's also tested for a magnet, and the other methods have spin only where it found one. In a bond or a structure the slab's atoms are marked (s) and the layer's (l), and z is from the slab's highest atom under the layer alone. Atoms count as bonded within 1.22 times the sum of their covalent radii plus 0.1 Å, and hollows of different stacking aren't told apart. Wavenumbers are with the slab held still, so by the reduced mass the stretch of a bond to one of its atoms is too low, by up to about half where that atom is much the lighter. The layer is held still too, so the stretch of a heavy atom's bond to one of its light atoms can be several times too low. The layer's copies are spectators, and whatever the equation names is added to them. Every structure has that same count, which stay whole on the slab but are arranged anew, and its energy is taken against the layer alone, as its own search arranged it, which needn't be the lowest way. What is added can squeeze the spectators into the rest of a small cell, which can cost more than on a wide face at this coverage. Only a metal atom that is added, bare or in a complex, may bond to spectators, and not if one of its ligands is their like. Any other bond to one counts as another species, and so as another step. Whether such a layer would form, or last at a process's temperature, isn't tested here. Each reactant and product is at its lowest found, in a cell of its own with the whole layer.", "the_layer_alone_in_rev-vdW-DF2": {"copies_by_their_bonds": {"C to 1 Al": 6}}, "search": "The learned potential PET-MAD began 18 scans and 40 guesses with the bonds half made, tried tops in 112 further arrangements of the spectators, and refined the lowest. DFT tried 3 of its lowest paths, and a lower one may exist. Moves between sites, of the spectators too, are taken to be faster than the step.", "known_errors": ["Against 15 barriers of small molecules on Ru, Rh, Ir and NiAl, derived from measurements (three are those of functionals that match molecular beams, one of them RPBE), the mean absolute error was 0.41 eV (46% of the mean size) in rev-vdW-DF2, 0.50 (55%) in r²SCAN+rVV10, 0.35 (39%) in optB88-vdW and 0.16 (18%) in RPBE. On average rev-vdW-DF2 put the 7 from the gas 0.56 eV (77%) too low, the 5 splittings on the surface 0.29 eV (31%) too low and the 3 recombinations 0.28 eV (22%) too high. In rev-vdW-DF2, 29 differences between them of over 0.2 eV (0.87 on average) were 58% off, and 86% had the right sign. So rev-vdW-DF2 missed our pass mark (0.2 eV and 25%, with differences under 50% off and 85% right in sign). RPBE met it. Trends between faces are barely tested. No measured case had a halogen, a precursor or a large ligand, or was on Mo or a silicide.", "That check is of clean faces. Among spectators only two values were checked, water's binding among O on Ru and CO's barrier to burning among O on Rh (with 0.44 of a layer, against the measured 0.5), and the mean absolute error was 0.18 eV (20% of the mean size) in rev-vdW-DF2, 0.33 (37%) in r²SCAN+rVV10, 0.18 (21%) in optB88-vdW and 0.27 (30%) in RPBE. These are too few for a pass.", "A lower arrangement may exist. A fragment that is no step's reactant has seldom had such a start.", "Of 161 random states and tops on covered faces, a search twice as long from another seed found one lower by over 0.1 eV for 29 (18%), by 1.12 eV at most, and only a higher one for 25. It found one for 1 of the 2 that had none.", "In 14 random cases with no spin in the narrower cells, VASP's r²SCAN+rVV10 gave the saddles' heights over their two ends within 0.008 eV of this program's on average (1.0% of their mean size), and 0.04 eV at worst."], "outcome": "The top is a saddle that was converged on DFT's forces, with a negative curvature along its mode. DFT relaxations from its two sides gave the structures before and after it. Those could stop at 0.05 eV/Å, so either may be a shelf and no true minimum.", "top_above_the_reactants_eV": {"covered": {"rev-vdW-DF2": 1.48, "r²SCAN+rVV10": 1.48, "optB88-vdW": 1.57, "RPBE": 1.92, "range": "0.44 eV, 27% of their mean size (0.09 eV without RPBE)"}, "clean": {"rev-vdW-DF2": 1.49, "r²SCAN+rVV10": 1.54, "optB88-vdW": 1.56, "RPBE": 1.74}}, "top_above_the_free_molecule_eV": {"covered": {"rev-vdW-DF2": 1.33, "r²SCAN+rVV10": 1.31, "optB88-vdW": 1.36, "RPBE": 2.03, "range": "0.72 eV, 48% of their mean size (0.05 eV without RPBE)", "signs": "agree"}, "clean": {"rev-vdW-DF2": 1.38, "r²SCAN+rVV10": 1.41, "optB88-vdW": 1.41, "RPBE": 1.78}}, "top_above_the_products_eV": {"covered": {"rev-vdW-DF2": 1.08, "r²SCAN+rVV10": 1.11, "optB88-vdW": 1.13, "RPBE": 1.09, "range": "0.05 eV, 5% of their mean size (0.05 eV without RPBE)"}, "clean": {"rev-vdW-DF2": 1.46, "r²SCAN+rVV10": 1.28, "optB88-vdW": 1.63, "RPBE": 1.6}}, "reaction_energy_eV": {"covered": {"rev-vdW-DF2": 0.41, "r²SCAN+rVV10": 0.37, "optB88-vdW": 0.44, "RPBE": 0.82, "range": "0.45 eV, 88% of their mean size (0.07 eV without RPBE)", "signs": "agree"}, "clean": {"rev-vdW-DF2": 0.03, "r²SCAN+rVV10": 0.25, "optB88-vdW": -0.07, "RPBE": 0.14}}, "rise_of_the_top_from_the_clean_face_eV": {"rev-vdW-DF2": -0.05, "r²SCAN+rVV10": -0.1, "optB88-vdW": -0.05, "RPBE": 0.25, "range": "0.35 eV, 311% of their mean size (0.05 eV without RPBE)", "signs": "differ, but only by RPBE's"}, "rates": {"about": "By transition-state theory, at kT/h over the highest in free energy of the top and the two sides, with no tunnelling, diffusion or count of equivalent paths. Where two fragments meet, a constant is per site, and is to be multiplied by both coverages. The adsorbate's atoms vibrate harmonically on a rigid slab, with imaginary modes and those under 50 cm⁻¹ raised to that, which understates the entropy of what is loosely bound. They leave out the layer's own vibrations and the entropy of its arrangements.", "°C": [200, 300, 400], "forward": {"rev-vdW-DF2_zero_point_change_to_the_top_eV": -0.14, "rev-vdW-DF2_prefactor_over_the_top_at_300_°C_per_s": "5.2e+10", "log10_rate_constant_per_s": {"rev-vdW-DF2": [-3.6, -1.1, 0.6], "r²SCAN+rVV10": [-3.5, -1.0, 0.7], "optB88-vdW": [-4.5, -1.9, 0.0], "RPBE": [-8.2, -4.9, -2.6], "range": [4.7, 3.9, 3.3], "range_without_RPBE": [1.0, 0.9, 0.7]}}, "backward": {"rev-vdW-DF2_zero_point_change_to_the_top_eV": -0.03, "rev-vdW-DF2_prefactor_over_the_top_at_300_°C_per_s": "5.2e+12", "log10_rate_constant_per_s": {"rev-vdW-DF2": [1.5, 3.5, 4.9], "r²SCAN+rVV10": [1.2, 3.2, 4.7], "optB88-vdW": [0.9, 3.0, 4.4], "RPBE": [1.3, 3.3, 4.8], "range": [0.6, 0.5, 0.5], "range_without_RPBE": [0.6, 0.5, 0.5]}}, "from_the_gas": {"about": "Of an ideal gas that is trapped at every collision, and then either leaves or takes this step, on 15 sites a nm². It assumes a free way to where the path begins, which may be a ready hole in the layer, so the real chance may be orders of magnitude lower.", "collisions_per_site_and_s_at_10_Pa": [20000.0, 18000.0, 17000.0], "log10_chance_per_collision_if_the_way_in_is_free": {"rev-vdW-DF2": [-15.6, -13.2, -11.5], "r²SCAN+rVV10": [-15.4, -13.1, -11.4], "optB88-vdW": [-16.0, -13.5, -11.8], "RPBE": [-23.1, -19.4, -16.8], "range": [7.7, 6.3, 5.4], "range_without_RPBE": [0.6, 0.4, 0.4]}}}, "in_rev-vdW-DF2": {"apart": {"CH4*": "it lies clear of the slab", "CH3*": "C to 1 Al", "H*": "H to 1 Ru"}, "along_the_path": {"before": {"eV_against_the_top_on_the_structures_mesh": -1.41, "parting_C1–H3_Å": 1.1, "bonded": "it lies clear of the slab"}, "top": {"eV_against_the_top_on_the_structures_mesh": 0.0, "parting_C1–H3_Å": 1.54, "bonded": "C to 1 Al; H to 1 Al"}, "after": {"eV_against_the_top_on_the_structures_mesh": -1.21, "parting_C1–H3_Å": 2.73, "bonded": "C to 1 Al; H to 1 Ru"}}, "at_the_top": {"bonds_to_the_slab_Å": {"C1–Al(s)": [2.16], "H3–Al(s)": [1.77]}, "own_bonds_Å": {"C1–H2": 1.11, "C1–H4": 1.1, "C1–H5": 1.1}, "bader_charge_e": -0.54, "bader_charges_e": {"C1": -0.53, "H2": 0.05, "H3": -0.12, "H4": 0.01, "H5": 0.05}, "work_function_eV": {"the_layer_alone": 4.9, "with_it": 4.81}, "wavenumbers_cm-1": "1394i 148 178 232 363 499 684 894 1133 1349 1385 1485 2902 3000 3051", "to_the_nearest_spectators_Å": ["H5–H(l) 2.12", "H4–H(l) 2.27", "H4–H(l) 2.28"], "structure_Å": "C1 0.00 0.00 1.87; H2 1.00 -0.28 2.25; H3 -0.85 -0.35 0.63; H4 -0.19 1.06 2.09; H5 -0.71 -0.62 2.44; Al(s) 0.70 -0.07 -0.17; H(l) -1.69 -2.50 2.53; H(l) 1.71 2.22 2.56; H(l) -0.65 3.26 2.48"}}, "notes": ["In RPBE the reactant lies above the free molecule at this structure, so barriers and rates from that state mean little there."], "run_times": ["a search for a fragment's layers with the learned potential PET-MAD (140 atoms): 3,608 s on 16 vCPUs (AMD EPYC).", "anneals by molecular dynamics, and relaxations with a learned potential, and not DFT (108 atoms): 121 s on one shared H100.", "relaxations with a learned potential, and not DFT (108 atoms): 1 s on one shared H100.", "rev-vdW-DF2 relaxation of a slab in our DFT code, 5 runs (108 atoms): 53 to 168 s each on 16 vCPUs (AMD EPYC).", "rev-vdW-DF2 single point on a slab in our DFT code, with a search for lower electronic states, 3 runs (108 to 113 atoms): 84 to 710 s each on 16 vCPUs (AMD EPYC, Intel Xeon).", "a search for a fragment's poses with the learned potential PET-MAD (89 atoms): 87 s on 16 vCPUs (AMD EPYC).", "a search for a step's saddles with the learned potential PET-MAD, 2 runs (89 to 113 atoms): 787 to 2,268 s each on 16 vCPUs (AMD EPYC, Intel Xeon).", "a search for a fragment's poses among spectators with the learned potential PET-MAD (113 atoms): 421 s on 16 vCPUs (Intel Xeon).", "rev-vdW-DF2 search for a saddle and its ends in our DFT code, with the learned potential PET-MAD choosing the steps (113 atoms): 1,183 s on 16 vCPUs (Intel Xeon).", "r²SCAN+rVV10 single point on a slab in our DFT code, with a search for lower electronic states, 2 runs (108 to 113 atoms): 122 to 163 s each on 16 vCPUs (AMD EPYC).", "optB88-vdW single point on a slab in our DFT code, with a search for lower electronic states, 2 runs (108 to 113 atoms): 47 to 104 s each on 16 vCPUs (AMD EPYC, Intel Xeon).", "RPBE single point on a slab in our DFT code, with a search for lower electronic states, 2 runs (108 to 113 atoms): 29 to 37 s each on 16 vCPUs (AMD EPYC).", "rev-vdW-DF2 force constants of an adsorbate by finite differences in our DFT code (113 atoms): 1,011 s on 16 vCPUs (Intel Xeon)."]}